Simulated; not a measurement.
{"formula": "Y5Rh2Au", "space_group": "I4/mcm", "property": "magnetic ground state among collinear orders", "method": {"name": "r²SCAN", "program": "dft", "known_error": "On metals with no moment on V to Ni or in an f shell in our tests, it told rightly whether a magnet has a net moment or is an antiferromagnet in 4 of 7, gave moments to 7 of 18 that have no magnetic order, and made weak magnets' moments several times too large. Its competing phases and elements may have used any of our builds. Put on one zero, their energies agreed within 0.13 meV per atom in nine of ten, but about one magnetic run in fifty ended in another state."}, "notes": ["The values with spin–orbit coupling rest on a further run, with no atom moved and the spins started along c. All the others leave it out."], "caution": "Some of these results are doubtful; see the notes after them.", "values": {"magnetic_order": "ferromagnetic", "kind_of_order_is_decided_in_this_method": false, "net_moment_μB_per_formula_unit": 0.35, "magnetisation_T": 0.021, "spin_polarisation_at_fermi_level_percent": -4, "with_spin_orbit": {"net_spin_moment_μB_per_formula_unit": 0.48}, "without_it_on_the_same_k_points": {"net_spin_moment_μB_per_formula_unit": 0.44}, "list_of_orders": [{"order": "parallel spins", "energy_meV_per_magnetic_atom": 0}, {"order": "no moments", "energy_meV_per_magnetic_atom": 2.1}]}, "structure": {"cell": {"a": 7.582, "c": 13.55}, "sites": [["Y", "4c", 0, 0, 0], ["Y", "16l", 0.1653, 0.6653, 0.1393], ["Rh", "8h", 0.3648, 0.8648, 0], ["Au", "4a", 0, 0, 0.25]], "relaxed_in": "r²SCAN", "starting_structure": "a calculated one from the Alexandria database"}, "ground_state": {"method": "r²SCAN", "program": "dft", "energy_above_hull_meV_per_atom": 8}, "notes_on_the_results": {"notes": ["By their coarse meshes of k-points, the list's energies can be several meV off.", "The polarisation is averaged over about 0.1 eV, and is negative since it favours the minority spin.", "The magnetic order is undecided, since the lowest states are too close to rank with confidence. One of them has no moments, and the values are for another. The moment lies between the atoms. DFT often gives a metal weak moments that the real one lacks, so this one's may not be real.", "This is the lowest state found from seven collinear starts. The list's distances and energies, per magnetic atom, are from rougher runs with fewer k-points, on the structure relaxed from parallel spins. With the full k-points, and relaxed only where that promised a gain, the best other state lies 0.9 meV per magnetic atom higher. The atoms that count as magnetic here are 4/5 of the Y and all of the Au."]}}